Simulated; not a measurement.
{"formula": "Nb6WRh", "space_group": "I4/mmm", "property": "Bader charges", "method": {"name": "r²SCAN, with Bader's analysis of the density", "program": "our DFT code", "known_error": "In our tests on over 100 crystals, our DFT code's and VASP's mean charges of an element differed by 0.01 e in the median, and by about 0.3 e at most, in perchlorates, where our DFT code's match a calculation with all the electrons."}, "notes": ["Sites are numbered by element in the order of the structure's list, and are given only where an element's atoms differ by 0.05 e or more.", "A Bader charge is not an oxidation state: in a salt it's usually smaller, and in an alloy it also counts how the atoms share the space.", "Our own script averages the atoms' charges, and gives any maximum of the density on a bond between two like atoms of a non-metal or metalloid to those atoms.", "Electrons between the atoms, as in an electride, count as an atom's unless the density has a maximum there.", "The values leave out spin–orbit coupling."], "structure": {"cell": {"a": 4.587, "c": 13.051}, "sites": [["Nb", "4e", 0, 0, 0.2472], ["Nb", "8g", 0, 0.5, 0.1229], ["W", "2a", 0, 0, 0], ["Rh", "2b", 0, 0, 0.5]], "relaxed_in": "r²SCAN", "starting_structure": "a calculated one from the Alexandria database"}, "values": {"mean_charges_e": {"Nb": 0.35, "W": -0.76, "Rh": -1.32}, "charges_of_unlike_sites_e": {"Nb1": 0.06, "Nb2": 0.49}, "mean_basin_volumes_Å3": {"Nb": 16.3, "W": 20.0, "Rh": 19.7}}, "ground_state": {"method": "r²SCAN", "program": "our DFT code", "energy_above_hull_meV_per_atom": 45, "magnetic_order": "none"}, "run_times": {"this_property": ["Our DFT code, r²SCAN single point with Bader charges (8 atoms, 800 k-points): 42 s on 4 vCPUs (Intel Xeon)."]}}